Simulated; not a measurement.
{"formula": "MnCO3", "space_group": "P2/c", "property": "lattice thermal conductivity", "of": {"temperature_K": 300}, "method": {"name": "the phonons' Boltzmann equation with three-phonon, four-phonon and isotope scattering but none by spins, and wave-like tunnelling between branches, on forces from r²SCAN+U", "program": "The DFT code, phono3py 4.13 and FourPhonon 1.3, with our own scripts for the force constants", "known_error": "In our test of r²SCAN near 300 K on 44 crystals that are bonded in three dimensions, it lay typically 13% above single crystals' measured values and 50% above polycrystals', and one in ten was off by a factor of 2. None of those was a metal or a magnet, or held hydrogen."}, "notes": ["The crystal is taken as perfectly ordered, and any mixing of its elements on one kind of site, as in a solid solution, would usually lower the conductivity, and greatly if their masses differ widely.", "The conductivity is a mean over directions, for the perfect lattice as it is at 0 K, whether or not that survives to this temperature.", "The force constants were fitted to the forces in 70 randomly displaced supercells, with Born charges found by perturbation theory with PBEsol+U, on the crystal as relaxed in that, with a U of 3.9 eV on Mn.", "The forces are those of the antiferromagnetic state that was calculated, at 0 K. Heat that the spins carry is left out, and so is their scattering of phonons. That scattering would lower the lattice's part, above all where the spins are disordered. In our test at 300 K, MnF₂, MnO and MnTe, and NiO and Fe₂O₃ with a U, came out at 0.7 to 1.4 times their measured conductivities, but Cr₂O₃ at 3.4 times.", "The strongest bonds set the cubic forces' share, which says little of a loosely held atom.", "The carriers' medians are weighted by the heat that each mode carries, and that of the free path needn't be the product of the other two. These medians follow whichever modes still carry the heat, so more scattering can raise them.", "Branches are counted from the lowest at each wavevector.", "The phonons' mesh has 1,001 wavevectors, and a listed mode's share of the heat is that of all its equivalent wavevectors together. The modes nearest Γ also stand for the longer waves that the mesh misses, so their shares, and those of the lowest frequencies, depend on the mesh. The four-phonon rates are sampled at random, so the lifetime and share of a mode that is scattered mostly that way can be far off.", "Tunnelling between branches is in the conductivity, and is left out of the shares of the heat and of the medians.", "The grains' walls are taken to scatter every phonon. The values by axis within one grain have the bulk crystal's tunnelling.", "An element's sites are numbered in the order in which the structure lists them.", "The heat capacity and the diffusivity too are the vibrations' alone.", "Wavevectors q are in the reciprocal axes of the conventional cell.", "The remaining notes are on the crystal's structure and ground state.", "A real form can lie above another if it is made at high pressure or temperature. DFT can also misrank two forms, as r²SCAN puts rutile above anatase, and hcp Co above bcc.", "In our tests on oxides of divalent Mn or Ni, the gap in r²SCAN with a U was mostly too narrow, by up to 1.8 eV.", "r²SCAN+U can choose the wrong magnetic order, or give one to a crystal that really has none."], "structure": {"cell": {"a": 3.81, "b": 4.796, "c": 6.105, "beta": 106.09}, "sites": [["Mn", "2e", 0, 0.1864, 0.25], ["C", "2f", 0.5, 0.6859, 0.25], ["O", "2f", 0.5, 0.4174, 0.25], ["O", "4g", 0.2365, 0.1789, 0.6158]], "relaxed_in": "r²SCAN+U (U = 1.7 eV on Mn)", "starting_structure": "a calculated one from the Materials Project"}, "values": {"conductivity_W_per_m_K": 4.1, "conductivity_by_axis_W_per_m_K": {"a": 4.3, "b": 3.9, "c": 4.0}, "principal_conductivities_W_per_m_K": [3.9, 3.9, 4.6], "isotopically_pure_conductivity_W_per_m_K": 4.1, "conductivity_in_100_nm_grains_W_per_m_K": 3.3, "conductivity_by_axis_within_one_100_nm_grain_W_per_m_K": {"a": 3.5, "b": 3.2, "c": 3.2}, "frequency_below_which_heat_is_carried_in_100_nm_grains_cm-1": {"50%": 91, "90%": 239}, "percent_of_heat_by_the_lowest_three_branches_in_100_nm_grains": 63, "lattice_thermal_diffusivity_mm2_per_s": 1.7, "isochoric_heat_capacity_MJ_per_m3_K": 2.46, "heat_carriers": {"median_free_path_nm": 12, "median_speed_km_per_s": 3.1, "median_lifetime_ps": 3.4, "percent_of_heat_capacity_that_carries_half_the_heat": 1.5}, "frequency_below_which_heat_is_carried_cm-1": {"50%": 72, "90%": 221}, "percent_of_heat_by_frequency_cm-1": {"0 to 50": 30, "50 to 100": 35, "100 to 150": 13, "150 to 200": 10, "200 to 250": 6, "250 to 300": 4, "over 300": 3}, "percent_of_heat_by_branch": {"1": 28, "2": 24, "3": 19, "4": 3, "5": 3, "6": 3, "7 to 30": 20}, "modes_that_carry_the_most_heat": [{"branch": 1, "at": "q = (0, 0, 1/7)", "equivalent_wavevectors": 2, "frequency_cm-1": 22, "speed_km_per_s": 3.1, "lifetime_ps": 71, "percent_of_heat": 2.9}, {"branch": 3, "at": "q = (1/13, 0, 0)", "equivalent_wavevectors": 2, "frequency_cm-1": 47, "speed_km_per_s": 7.0, "lifetime_ps": 13, "percent_of_heat": 2.4}, {"branch": 1, "at": "q = (1/13, 1/11, −1/7)", "equivalent_wavevectors": 4, "frequency_cm-1": 28, "speed_km_per_s": 3.6, "lifetime_ps": 25, "percent_of_heat": 2.2}, {"branch": 3, "at": "q = (1/13, 0, −1/7)", "equivalent_wavevectors": 2, "frequency_cm-1": 53, "speed_km_per_s": 5.7, "lifetime_ps": 15, "percent_of_heat": 1.9}, {"branch": 3, "at": "q = (0, 1/11, 1/7)", "equivalent_wavevectors": 4, "frequency_cm-1": 66, "speed_km_per_s": 6.3, "lifetime_ps": 6.8, "percent_of_heat": 1.8}, {"branch": 2, "at": "q = (1/13, 1/11, 0)", "equivalent_wavevectors": 4, "frequency_cm-1": 34, "speed_km_per_s": 4.1, "lifetime_ps": 17, "percent_of_heat": 1.8}, {"branch": 3, "at": "q = (0, 1/11, 0)", "equivalent_wavevectors": 2, "frequency_cm-1": 44, "speed_km_per_s": 6.9, "lifetime_ps": 11, "percent_of_heat": 1.8}, {"branch": 2, "at": "q = (0, 0, 1/7)", "equivalent_wavevectors": 2, "frequency_cm-1": 25, "speed_km_per_s": 3.0, "lifetime_ps": 44, "percent_of_heat": 1.7}], "heat_capacity_weighted_anharmonic_linewidth_percent_of_frequency": 3.2, "cubic_forces_at_classical_thermal_displacements_percent_of_harmonic": 13, "four_phonon_percent_of_heat_carrying_phonons_scattering": 22, "tunnelling_percent_of_conductivity": 10}, "measured": ["Measured on MnCO3 (R-3c): thermal conductivity 3.85 W/(m K) (polycrystal, 97% dense, 304 K, measured on a machined disk)."], "ground_state": {"method": "r²SCAN+U", "program": "dft", "energy_above_hull_meV_per_atom": 35, "magnetic_order": "antiferromagnetic"}, "notes_on_the_results": {"notes": ["The direction of the lowest principal value lies 22° from c.", "The conductivity would be 32% higher without four-phonon scattering, and unchanged in the relaxation-time approximation.", "Our own correction for the longest sound waves, which phono3py's mesh samples poorly, gives 11% of the conductivity.", "Tunnelling isn't calculated again for the mean values without four-phonon scattering, with one isotope of each element and in grains, but is held at 0.41 W/(m K).", "By the fitted force constants, the lowest optical mode at Γ is 98 cm⁻¹, moving the atoms mostly along a, with 68% of its kinetic energy on Mn and 32% on O (20% on O2 and 12% on O1); and the lowest mode of the waves that double the cell, at q = (0, 0, 1/2), is 61 cm⁻¹, with 59% of its kinetic energy on Mn and 33% on O (18% on O2 and 15% on O1).", "A separate calculation of its harmonic spectrum, by frozen waves, found no imaginary mode at its own wavevectors.", "The remaining notes are on the crystal's structure and ground state.", "The crystal's relaxation began in space group P-1 with 10 atoms in the primitive cell, and ended within 0.03 Å of the higher symmetry of space group P2/c.", "The crystal lies 35 meV per atom above another structure of this formula, a measured one (COD 2101387) in space group R-3c."]}, "run_times": {"this_property": ["Drawing of randomly displaced supercells: 2 s on 4 vCPUs (AMD EPYC).", "r²SCAN+U single point, 74 runs (spin-polarised): from 11 s (60 atoms, 4 k-points) to 54 s (100 atoms, 6 k-points) on 16 vCPUs (AMD EPYC), summing to 30 min.", "PBEsol+U single point (20 atoms, 48 k-points, spin-polarised): 13 s on 4 vCPUs (AMD EPYC).", "PBEsol+U single point (20 atoms, 200 k-points, spin-polarised): 13 s on 16 vCPUs (AMD EPYC).", "PBEsol+U relaxation (20 atoms, 48 k-points, spin-polarised, 8 steps): 14 s on 16 vCPUs (AMD EPYC).", "PBEsol+U single point with band energies, 3 runs (20 atoms, 200 k-points, spin-polarised): from 11 s (bands at 40 k-points) to 20 s (bands at 100 k-points) on 16 vCPUs (AMD EPYC), summing to 44 s.", "PBEsol+U DFPT permittivity and Born charges with their ground state (20 atoms, 48 k-points, spin-polarised): 2.0 min on 16 vCPUs (AMD EPYC).", "phono3py and FourPhonon, phonon Boltzmann transport with three-phonon scattering and randomly sampled four-phonon processes, after a fit of force constants to given forces (10 atoms, 1,001 three-phonon q-points): 4.8 min on 16 vCPUs (AMD EPYC).", "Together these used 10 vCPU-hours."]}}